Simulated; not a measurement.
{"formula": "BaCr(PO4)2", "space_group": "P-3", "property": "magnetic ground state among collinear orders", "method": {"name": "r²SCAN+U (U = 1 eV on Cr)", "program": "dft", "known_error": "On oxides and halides with a U in our tests, it told rightly whether a magnet has a net moment or is an antiferromagnet in 158 of 184, missed measured ordered moments by 0.3 μB on average, and gave an order to 10 of 11 that really have none. Its competing phases and elements may have used one too. Put on one zero, their energies agreed within 0.13 meV per atom in nine of ten, but about one magnetic run in fifty ended in another state."}, "notes": ["The moments are spins alone, and a site's is that within a sphere whose radius is about 0.4 of its atom's shortest bond."], "caution": "Some of these results are doubtful; see the notes after them.", "values": {"magnetic_order": "ferromagnetic", "kind_of_order_is_decided_in_this_method": false, "net_moment_μB_per_formula_unit": 2.0, "magnetisation_T": 0.15, "site_moments_μB": {"Cr": 1.77}, "list_of_orders": [{"order": "spins opposed in none of the Cr–Cr pairs at 4.84 Å and all at 7.59 Å", "energy_meV_per_magnetic_atom": 0.0}, {"order": "parallel spins", "energy_meV_per_magnetic_atom": 0}, {"order": "spins opposed in 2/3 of the Cr–Cr pairs at 4.84 Å and all at 7.59 Å", "energy_meV_per_magnetic_atom": 5.5}, {"order": "spins opposed in 2/3 of the Cr–Cr pairs at 4.84 Å and half at 7.59 Å", "energy_meV_per_magnetic_atom": 5.6}]}, "structure": {"cell": {"a": 4.84, "c": 7.595}, "sites": [["Ba", "1a", 0, 0, 0], ["Cr", "1b", 0, 0, 0.5], ["P", "2d", "1/3", "2/3", 0.2868], ["O", "2d", "1/3", "2/3", 0.087], ["O", "6g", 0.0607, 0.3406, 0.3506]], "relaxed_in": "r²SCAN+U (U = 1 eV on Cr)", "starting_structure": "a calculated one from the Alexandria database"}, "ground_state": {"method": "r²SCAN+U", "program": "dft", "energy_above_hull_meV_per_atom": 16}, "notes_on_the_results": {"notes": ["By their coarse meshes of k-points, the list's energies can be several meV off.", "Another structure of this formula, one from OQMD in space group C2/m, lies 9 meV per atom below the crystal.", "The magnetic order is undecided, since the lowest states are too close to rank with confidence. One of them has opposed spins and no net moment, and the values are for another.", "This is the lowest state found from ten collinear starts. The list's distances and energies, per Cr, are from rougher runs with fewer k-points, on the structure relaxed from parallel spins. With the full k-points, and relaxed only where that promised a gain, the best other state lies within 0.1 meV per Cr of it. The list leaves out further states, from +5.6 up.", "The electrons with a U may settle in several states, and this is the lowest that a search found in this cell.", "In our tests on oxides of tetravalent or pentavalent Cr, so narrow a gap in r²SCAN with a U was typically a quarter of HSE06's. So it may be several times too narrow, though the only one that we could set against measurement was too wide."]}}